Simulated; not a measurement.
{"formula": "Sc3Ru2Pd", "space_group": "P4/mmm", "property": "Mössbauer parameters", "of": {"nucleus": "99Ru"}, "method": {"name": "r²SCAN", "program": "dft", "known_error": "In our tests its isomer shifts missed 11 measured ones by 0.06 mm/s on average, of a range of 1.9."}, "notes": ["The parameters are for atoms at rest. Velocities are for the γ ray of 89.4 keV. The coupling is eQVzz, for the excited level's tabulated quadrupole moment Q of +231 mb (Stone, IAEA, INDC(NDS)-0833, 2021).", "The isomer shift is against Ru metal, from the density at the nucleus by a straight line that is fitted to the measured shifts of 11 sites. Four of those are complex ions, which we calculated in salts of our own choice. We haven't compared this nucleus's calculated couplings with measured ones."], "values": {"sites": {"Ru": {"isomer_shift_mm_per_s": -0.11, "quadrupole_coupling_mm_per_s": 0.18, "Vzz_1e21_V_per_m2": 2.27, "asymmetry": 0, "Vzz_axis": "along c"}}}, "structure": {"cell": {"a": 3.232, "c": 9.615}, "sites": [["Sc", "1a", 0, 0, 0], ["Sc", "2g", 0, 0, 0.3225], ["Ru", "2h", 0.5, 0.5, 0.1686], ["Pd", "1d", 0.5, 0.5, 0.5]], "relaxed_in": "r²SCAN", "starting_structure": "a calculated one from the Open Quantum Materials Database"}, "ground_state": {"method": "r²SCAN", "program": "dft", "energy_above_hull_meV_per_atom": 0, "magnetic_order": "none"}, "notes_on_the_results": {"notes": ["By Löwdin's projections, Ru's d orbitals hold 7.61 electrons, and dxy + dx²−y² − (dxz + dyz)/2 − dz² is −0.02, with z along the axis of Vzz. These counts move charge from anions to cations, so they compare only between sites with like neighbours, and to about 0.03 electron. A positive imbalance makes Vzz more positive, but uneven p orbitals, which aren't counted, often outweigh it."]}, "run_times": {"this_property": ["r²SCAN single point with electric field gradients (6 atoms, 3,888 k-points): 13 s on 16 vCPUs (AMD EPYC).", "r²SCAN single point with electric field gradients (6 atoms, 1,960 k-points): 19 s on 4 vCPUs (AMD EPYC).", "r²SCAN single point (6 atoms, 864 k-points): 16 s on 4 vCPUs (AMD EPYC).", "Together these used 5.8 vCPU-minutes."]}}